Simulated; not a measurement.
{"formula": "Rb3CuAu2Cl9", "space_group": "P-3m1", "property": "relaxed structure and formation energy", "method": {"name": "r²SCAN+rVV10", "program": "dft", "known_error": "On compounds with a large volume per atom in our tests, it missed measured formation enthalpies by 0.06 eV per atom and volumes by 1.7% on average. Its competing phases and elements may have used any of our builds. Put on one zero, their energies agreed within 0.13 meV per atom in nine of ten, but about one magnetic run in fifty ended in another state."}, "notes": ["A learned potential took the relaxation's first steps, and DFT finished it. No distortion of lower symmetry was looked for, except any that an order of spins or orbitals brings, so the crystal may be unstable against one.", "The values with spin–orbit coupling rest on a further run, with no atom moved. All the others leave it out.", "The hull is built from a list of measured and predicted phases of these elements, in the same method. Most of those were relaxed by a learned potential and then loosely by DFT, which in a few left the potential's cell as it was.", "In our tests the cohesive energies of 22 transition metals missed by 0.4 eV per atom on average, and a compound carries its elements' errors in proportion.", "The states at the Fermi level are averaged over about 0.1 eV.", "A label such as Rb1 counts that element's sites, in the structure's order.", "The formation energy is relative to bcc Rb, fcc Cu, fcc Au and Cl₂ molecules.", "Our list of phases has no other structure of this formula, so none was compared.", "r²SCAN binds monovalent Cu in halides too weakly against divalent Cu and the metal, by 0.3 to 0.5 eV for each Cu atom in our tests against measurement. So it makes the real CuCl, CuBr and CuI unstable, and halides with less Cu too stable."], "caution": "Some of these results are doubtful; see the notes after them.", "structure": {"cell": {"a": 7.033, "c": 8.608}, "sites": [["Rb", "1a", 0, 0, 0], ["Rb", "2d", "1/3", "2/3", 0.3384], ["Cu", "1b", 0, 0, 0.5], ["Au", "2d", "1/3", "2/3", 0.8274], ["Cl", "3e", 0.5, 0, 0], ["Cl", "6i", 0.1612, 0.8388, 0.6619]], "relaxed_in": "r²SCAN+rVV10", "before_relaxation": {"source": "a calculated one from the Alexandria database", "space_group": "P-3m1", "cell": {"a": 7.168, "c": 8.789}, "sites": [["Rb", "1a", 0, 0, 0], ["Rb", "2d", "1/3", "2/3", 0.339], ["Cu", "1b", 0, 0, 0.5], ["Au", "2d", "1/3", "2/3", 0.8272], ["Cl", "3e", 0.5, 0, 0], ["Cl", "6i", 0.1613, 0.8387, 0.6612]]}}, "values": {"formation_energy_eV_per_atom": -1.297, "energy_above_hull_meV_per_atom": 27, "cohesive_energy_eV_per_atom": 3.03, "band_gap_eV": 0.0, "states_at_fermi_level_per_eV_per_atom": 0.18, "unenhanced_sommerfeld_coefficient_mJ_per_K2_per_mol_of_atoms": 0.42, "density_g_per_cm3": 4.65, "volume_Å3_per_atom": 24.58, "magnetic_order": "none", "formation_energy_with_spin_orbit_eV_per_atom": -1.297, "band_gap_with_spin_orbit_eV": 0.0, "states_at_fermi_level_with_spin_orbit_per_eV_per_atom": 0.18, "dimensions_of_bonding": 3, "is_polar": false, "nearest_neighbours_Å": {"Cu–Cl": 2.41, "Au–Cl": 2.52, "Rb–Cl": 3.49}, "neighbours": {"Rb1": "12 Cl (6 at 3.51 and 6 at 3.52 Å) [RbCl₁₂ cuboctahedron]", "Rb2": "12 Cl (3 at 3.49, 6 at 3.52 and 3 at 3.55 Å) [RbCl₁₂ cuboctahedron]", "Cu": "6 Cl at 2.41 Å [CuCl₆ octahedron]", "Au": "6 Cl (3 at 2.52 and 3 at 2.54 Å) [AuCl₆ octahedron]", "Cl1": "2 Au at 2.52 Å (180° apart) and 4 Rb (2 at 3.52 and 2 at 3.55 Å)", "Cl2": "1 Cu at 2.41 Å, 1 Au at 2.54 Å (Cu–Cl–Au 179°) and 4 Rb (1 at 3.49, 1 at 3.51 and 2 at 3.52 Å)"}, "lowest_mixture_of_other_formulas": [{"formula": "Rb2CuAuCl6", "space_group": "I4/mmm", "share_of_atoms": 0.667, "formation_energy_eV_per_atom": -1.357, "structure_is_from": "OQMD"}, {"formula": "RbAuCl3", "space_group": "P2_1/c", "share_of_atoms": 0.333, "formation_energy_eV_per_atom": -1.258, "structure_is_by_analogy": true}], "energy_above_that_mixture_meV_per_atom": 27}, "notes_on_the_results": {"notes": ["Through its 6 Cl, Cu shares corners with 6 Au. Through its 6 Cl, Au shares corners with 3 Cu and 3 Au (Au–Cl–Au 180°). That count leaves out Rb.", "No lower state came from starting with parallel or opposed spins. The first, coarse run had moments, which died in the relaxation.", "In our runs, under 1% of the halogen-rich crystals that began from a measured structure were metals without moments. So the real crystal may distort, split its valences or take moments, and have a gap, though HSE06 seldom opened one in such a metal's own structure."]}, "run_times": {"relaxation_and_ground_state": ["The learned potential PET-MAD, first guess at the structure, which DFT may not use (15 atoms): 16 s on 4 vCPUs (Intel Xeon).", "r²SCAN+rVV10 single point, 7 runs (15 atoms): from 17 s (4×4×4 k-mesh, light settings) to 39 s (4×4×4 k-mesh, spin-polarised, light settings) on 4 vCPUs (Intel Xeon), summing to 2.9 min.", "r²SCAN+rVV10 single point, 7 runs: from 13 s (15 atoms, 288 k-points) to 54 s (30 atoms, 32 k-points, spin-polarised, light settings) on 16 vCPUs (Intel Xeon), summing to 3.2 min.", "r²SCAN+rVV10 relaxation, 2 runs (15 atoms, 135 k-points, spin-polarised, 5 steps): 10 s each on 16 vCPUs (AMD EPYC).", "r²SCAN+rVV10 single point with band energies (15 atoms, 144 k-points, bands at 104 k-points): 9 s on 16 vCPUs (AMD EPYC).", "r²SCAN+rVV10 single point with density of states (15 atoms, 4×4×4 k-mesh, 8×8×8 k-mesh for the density of states): 14 s on 16 vCPUs (Intel Xeon).", "r²SCAN+rVV10+SOC single point with density of states (15 atoms, 4×4×4 k-mesh, 8×8×8 k-mesh for the density of states): 34 s on 16 vCPUs (Intel Xeon).", "Together these used 84 vCPU-minutes."]}}